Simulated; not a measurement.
{"formula": "YMg5Cu2", "space_group": "Immm", "property": "relaxed structure and formation energy", "method": {"name": "r²SCAN", "program": "dft", "known_error": "On alloys and other crystals with few anions or none in our tests, it missed measured formation enthalpies by 0.05 eV per atom and volumes by 1.5% on average. Its competing phases and elements may have used any of our builds. Put on one zero, their energies agreed within 0.13 meV per atom in nine of ten, but about one magnetic run in fifty ended in another state."}, "notes": ["The hull is built from a list of measured and predicted phases of these elements, in the same method. Most of those were relaxed by a learned potential and then loosely by DFT, which in a few left the potential's cell as it was.", "In our tests the cohesive energies of 22 transition metals missed by 0.4 eV per atom on average, and a compound carries its elements' errors in proportion.", "The states at the Fermi level are averaged over about 0.1 eV.", "A label such as Mg1 counts that element's sites, in the structure's order.", "The formation energy is relative to hcp Y (ferromagnetic in r²SCAN, unlike the real metal; the moments lower that metal by about 40 meV per Y atom), hcp Mg and fcc Cu.", "Our list of phases has no other structure of this formula, so none was compared."], "structure": {"cell": {"a": 3.855, "b": 8.289, "c": 10.268}, "sites": [["Y", "2a", 0, 0, 0], ["Mg", "2d", 0.5, 0, 0.5], ["Mg", "8l", 0, 0.1921, 0.3452], ["Cu", "4j", 0.5, 0, 0.229]], "relaxed_in": "r²SCAN", "before_relaxation": {"source": "a calculated one from the Alexandria database", "space_group": "Immm", "cell": {"a": 4.221, "b": 8.131, "c": 9.773}, "sites": [["Y", "2a", 0, 0, 0], ["Mg", "2d", 0.5, 0, 0.5], ["Mg", "8l", 0, 0.1862, 0.34], ["Cu", "4j", 0.5, 0, 0.2266]]}}, "values": {"formation_energy_eV_per_atom": -0.082, "energy_above_hull_meV_per_atom": 46, "cohesive_energy_eV_per_atom": 2.64, "band_gap_eV": 0.0, "states_at_fermi_level_per_eV_per_atom": 0.51, "unenhanced_sommerfeld_coefficient_mJ_per_K2_per_mol_of_atoms": 1.2, "density_g_per_cm3": 3.42, "volume_Å3_per_atom": 20.51, "magnetic_order": "none", "dimensions_of_bonding": 3, "is_polar": false, "nearest_neighbours_Å": {"Mg–Cu": 2.66, "Y–Cu": 3.04}, "neighbours": {"Y": "4 Cu at 3.04 Å and 8 Mg at 3.57 Å", "Mg1": "2 Cu at 2.78 Å and 8 Mg at 2.96 Å", "Mg2": "3 Cu (1 at 2.66 and 2 at 2.77 Å), 6 Mg (2 at 2.91, 2 at 2.96 and 2 at 3.18 Å) and 2 Y at 3.57 Å", "Cu": "7 Mg (2 at 2.66, 4 at 2.77 and 1 at 2.78 Å) and 2 Y at 3.04 Å"}, "shortest_distances_of_other_pairs_Å": {"Y–Y": 3.85, "Cu–Cu": 3.85}, "lowest_mixture_of_other_formulas": [{"formula": "Y5Mg16Cu5", "space_group": "Cmcm", "share_of_atoms": 0.634, "formation_energy_eV_per_atom": -0.143, "structure_is_from": "the Materials Project"}, {"formula": "Mg2Cu", "space_group": "Fddd", "share_of_atoms": 0.348, "formation_energy_eV_per_atom": -0.095, "structure_is_from": "the Materials Project"}, {"formula": "YMgCu4", "space_group": "F-43m", "share_of_atoms": 0.018, "formation_energy_eV_per_atom": -0.224, "structure_is_from": "the Materials Project"}], "energy_above_that_mixture_meV_per_atom": 46}, "notes_on_the_results": {"notes": ["DFT reaches this structure both by itself and after a learned potential has taken the relaxation's first steps. No distortion of lower symmetry was looked for, except any that an order of spins or orbitals brings, so the crystal may be unstable against one.", "No lower state came from starting with parallel spins."]}, "run_times": {"relaxation_and_ground_state": ["The learned potential PET-MAD, first guess at the structure, which DFT may not use (8 atoms): 9 s on 4 vCPUs (Intel Xeon).", "r²SCAN single point, 6 runs (8 atoms): from 8 s (288 k-points, light settings) to 19 s (288 k-points, spin-polarised, light settings) on 4 vCPUs (AMD EPYC), summing to 81 s.", "r²SCAN relaxation, 3 runs (8 atoms): from 10 s (288 k-points, 7 steps) to 14 s (640 k-points, 6 steps) on 16 vCPUs (AMD EPYC), summing to 38 s.", "r²SCAN relaxation, 2 runs (8 atoms): 9 s (135 k-points, 7 steps) and 13 s (96 k-points, 3 steps) on 4 vCPUs (AMD EPYC).", "r²SCAN single point with band energies (8 atoms, 288 k-points, bands at 218 k-points): 14 s on 16 vCPUs (AMD EPYC).", "Together these used 21 vCPU-minutes."]}}